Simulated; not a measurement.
{"defect": "a vacancy of O", "passivant": "H and OH", "place": "0.4 Å into the amorphous SiO₂ from interface 1, Si(001) under SiO₂", "stack": "SiO₂ on Si(001) (model 3)", "series": ["the passivants of one O vacancy (at O203, a vacancy of O) in a stack of SiO₂ on Si(001) (model 3), by the passivant", "H and OH at the O vacancy of amorphous SiO₂ in a stack of SiO₂ on Si(001) (model 3), by its depth at interface 1, Si(001) under SiO₂"], "model": "The clean cell has 208 atoms and is 10.9 × 10.9 Å in the plane. It repeats 18 Å of Si and 12 Å of amorphous SiO₂, with no vacuum. In the plane the Si has r²SCAN's lattice constant (a = 5.444 Å). The film is one small, fully bonded network of about 2.2 g/cm³, which stands in for the glass. The channel's atoms with one, two and three bonds to O number 2, 5 and 2 at interface 1, and 2, 5 and 0 at interface 2. The cell is one of 48 networks that were annealed by switching bonds under a model of springs, with six H atoms on chosen sorts of site. The learned potential PET-MAD relaxed the lowest, and r²SCAN chose among eight for a low energy, a clean gap, a small field in the channel and a usual density. The cell was aged until 47 anneals and pushes with PET-MAD proposed nothing that r²SCAN put 0.01 eV lower. r²SCAN then relaxed its atoms and its period. A real interface has many local structures, and this is only one. The disorder of so small a cell leaves a built-in field of about 0.5 V/nm in the film, in HSE06, which shifts its levels with depth.", "method": "Plane-wave PAW DFT in our DFT code, with waves that fade out about a cutoff of 510 eV and end at 561, the one k-point (¼, ¼, ¼) and 0.01 eV of Gaussian smearing. The meta-GGA r²SCAN and the screened hybrid HSE06 each relaxed all the atoms, at a fixed lattice. The learned potential PET-MAD, which knows no charge, relaxed 46 starts of the bare defect and 62 with the passivant, and proposed their forms. Rough neutral single points, and then the relaxed states' orbitals, suggested which charges could be stable with the Fermi level between about -1.6 and 2.7 eV on HSE06's scale below. No charge past ±4 was tried, nor past ±2 in a cell that differs from the clean one only by an O atom or an added H. r²SCAN relaxed the likeliest forms, and any that were built by rule, with the charge +2, +1 or 0 when bare and +2, +1 or 0 with the passivant. In each charge that the bare defect or the passivated one held, it also relaxed any new form among the lowest two that another learned potential found from those forms and 32 or more distortions. For the bare and the passivated defect that search had two rounds, whose starts and forms are counted together, repeats included. The second had more and other distortions, and handed up to twice as many forms to r²SCAN. In the end each charge's Gaussian was moved across the layers from the defect's centre, by its fitted dipole over that charge and by 4 Å at most. The dipole was fitted again there, and that correction is the one used unless it gave a lower energy. The forms were then ranked again. HSE06 relaxed the lowest of them, and further starts. Each charge's lowest state was then solved again with a free spin and a search for lower electronic states. A charge counts only if it stays at the defect, and its periodic images are removed by this study's own solution of Komsa and Pasquarello's model for layered dielectrics. The single points are only of the charges that HSE06 holds. So small a cell can't show a shallow level. A layer's band edges are calculated apart, in the same functional on a k-mesh, and lined up by the potential at its inner atoms. They are the bulk material's, and lack a thin layer's confinement, though a monolayer's are those of the lone sheet. A crystal's have r²SCAN's shift from spin–orbit coupling, which nothing else has, and a glass's lie in the tails of its bands. No energy has vibrations or temperature.", "known_errors": "Against 10 measured activation energies of H₂'s reaction with dangling bonds and of the H's loss, with zero-point terms, HSE06 was 0.35 eV off on average (16% of their size). That missed our marks, but beat predicting no change between like cases. The others' mean misses were: HISS 0.36 eV (17%), r²SCAN 0.39 eV (18%). At the Si and Ge of a channel, its barriers counted from H₂ in the gas were on average 0.33 eV too low (21%), and its energies to free an H atom 0.48 eV too high (18%). Some of the measured barriers count from H₂ dissolved in the oxide, which could move that first error by 0.1 eV (6%) either way. Those are all in Si, SiGe, SiC or SiO₂, and no other material's, passivant's or step's energy was checked. r²SCAN's anharmonic X–H stretches were on average 2.6% from 12 measured ones, some of them on free surfaces. That failed our check, as it did no better between like cases than predicting no change. Against 10 measured levels of dangling bonds at Si and SiC under SiO₂, HSE06 was 0.58 eV off on average (28% of the gap). That failed our check, as it did no better between like cases than predicting no change. On Si its +1/0 levels were on average 0.31 eV too low (28%), and its 0/−1 levels 0.13 eV too high (12%). On SiC those of a C adatom over a second-layer C, which may not be the measured centre, were 2.01 eV too high (62%). Against 46 measured levels of main-group defects in bulk crystals, placed in the middle of such stacks' channels, HSE06 gave a value for 43, and was 0.13 eV off on average (7% of the gap). That missed our marks, but beat predicting no change between like cases. Against 24 measured levels of transition metals placed likewise, HSE06 was 0.18 eV off on average (13% of the gap). That passed our check. Against 9 measured levels in insulators, which are less surely assigned, HSE06 gave a value for 7, and was 0.54 eV off on average (8% of the insulator's calculated gap), mostly too low. That missed our marks, but beat predicting no change between like cases. Against 36 measured valence offsets at insulators, HSE06 was 0.73 eV off on average (36% of their size), mostly too low. That missed our marks, but beat predicting no change between like cases. HSE06's isotropic hyperfine couplings were a median of 22% from 9 measured ones. That missed our marks, but beat predicting no change between like cases. This stack's HSE06 barrier for holes from Si into amorphous SiO₂, as a mean over its interfaces, is 0.69 eV (15%) under the median of 4 laboratories' measurements. This stack's HSE06 barrier for electrons from the valence edge of Si into amorphous SiO₂, as a mean over its interfaces, is 0.55 eV (13%) under the median of 2 laboratories' measurements. A 4×4 k-mesh moved r²SCAN's formation energies of seven defects by up to 0.03 eV (about 1%) in a stack on Si that is 12 Å wide, and a Si vacancy's by 0.18 eV (about 5%) in one of 11 Å. The search for forms had one round unless the method says two, and it can miss a lower one, above all in a glass. After one round, a harder search put some charge over 0.1 eV lower in r²SCAN in 18 of 70 random defects, by 0.55 eV on average (19% of those formation energies) and up to 1.3. After two, a third round did so in 8 of 50 others, by 0.47 eV on average (23% of those formation energies) and up to 1.0. A state with fewer than two unpaired electrons had our DFT code's light search for lower electronic states, and its standard one lowered none of 180 such states. In 139 defects, VASP's r²SCAN levels on the same structures differed by 0.02 eV on average (0.8% of the first layer's HSE06 gap). In 73 cases drawn at random, a wider search from another seed found a passivated form over 0.1 eV lower in r²SCAN for 21, by up to 3.44 eV (74% of its binding energy). In 69 cases, VASP's r²SCAN binding energy on the same structures differed by 0.03 eV on average (0.5%).", "notes": ["In each charge the search preferred forms in which each group stays whole. One with other bonds can be lower.", "At a level outside the gap of Si, one of the two charges would in time give its carrier to those bands. It stays at the defect here, since this thin cell's gap is wider or its own atoms hold it.", "Bare: The defect may have further levels in its own layer's wider gap, since a charge whose orbital lies in the bands of Si can't be kept on it here.", "With the passivant: The defect may have further levels in its own layer's wider gap, since a charge whose orbital lies in the bands of Si can't be kept on it here.", "With the passivant: In charge +2 it lies 1.7 Å into the amorphous SiO₂ from interface 1, Si(001) under SiO₂.", "With the passivant: In charge 0 it lies 1.6 Å into the amorphous SiO₂ from interface 1, Si(001) under SiO₂.", "Bare: In a separate study of the same states, a cell of twice the area moved HSE06's level +2/+1 by -0.17 eV (15% of the gap) and +1/0 by +0.16 eV (15% of the gap). So the levels aren't converged to better than that."], "conventions": "Edges, levels and orbitals count from each functional's own valence edge of Si, where that layer comes nearest to the bare defect. A built-in field makes that edge vary with depth, which moves any energy that changes the charge. A binding energy is what it takes to remove the passivant, and a reaction energy is negative where passivation gives energy off. An energy at an edge or at mid-gap has the Fermi level there in Si, and each defect in its lowest held charge. Atoms keep their numbers in the clean stack, added ones follow those, and z runs across the layers. Each near atom is at its periodic image nearest the defect, so a bond may cross the cell's edge. An IAO charge is an atom's charge in our DFT code's intrinsic atomic orbitals.", "band_edges_eV": {"HSE06": {"Si": {"valence": 0.0, "conduction": 1.13}, "amorphous SiO₂": {"valence": -3.45, "conduction": 4.02}}, "HISS": {"Si": {"valence": 0.0, "conduction": 1.41}, "amorphous SiO₂": {"valence": -3.95, "conduction": 4.59}}, "TASK": {"Si": {"valence": 0.0, "conduction": 1.0}, "amorphous SiO₂": {"valence": -3.27, "conduction": 5.23}}, "r²SCAN": {"Si": {"valence": 0.0, "conduction": 0.76}, "amorphous SiO₂": {"valence": -2.87, "conduction": 3.49}}, "G₀W₀ from HSE06, in the bulk crystal, on HSE06's scale, with no like correction to the defect's levels": {"known_error": "G₀W₀'s edges aren't shown to be better than the hybrids'. It has no vertex terms or vibrations, its gap of Si is 1.41 eV, or 26% over the 1.12 measured at room temperature, and a start from r²SCAN made seven crystals' gaps 6 to 15% narrower.", "Si": {"valence": -0.55, "conduction": 0.86}}}, "binding_energy_eV": {"against a free H atom and a free OH radical": {"with both in charge +2": {"HSE06": 7.4, "HISS": 7.54, "r²SCAN": 7.68}, "with both in charge 0": {"HSE06": 6.4, "HISS": 6.65, "r²SCAN": 6.74}, "at the valence edge": {"HSE06": 6.4, "HISS": 6.65, "r²SCAN": 6.74}, "at mid-gap": {"HSE06": 6.4, "HISS": 6.65, "r²SCAN": 6.74}, "at the conduction edge": {"HSE06": 6.4, "HISS": 6.65, "r²SCAN": 6.74}}}, "reaction_energy_at_mid-gap_eV": {"exchanging atoms with H₂ molecules and O₂ molecules": {"HSE06": -3.74, "HISS": -4.15, "r²SCAN": -3.95}, "from H₂O": {"HSE06": -1.13, "HISS": -1.4, "r²SCAN": -1.47}}, "effect on the gap of Si": {"bare, it is neutral across the gap; with the passivant, it is neutral across the gap": ["HSE06", "HISS", "TASK", "r²SCAN"]}, "lowest_held_charges_as_the_Fermi_level_rises_through_that_gap": {"bare": {"HSE06": ["0"], "HISS": ["0"], "TASK": ["0"], "r²SCAN": ["0"]}, "passivated": {"HSE06": ["0"], "HISS": ["0"], "TASK": ["0"], "r²SCAN": ["0"]}}, "charge_transition_levels_eV": {"bare": {"+2/0": {"HSE06": -1.14, "HISS": -0.99, "TASK": -1.5, "r²SCAN": -1.34}}, "passivated": {"+2/0": {"HSE06": -0.64, "HISS": -0.54, "TASK": -1.1, "r²SCAN": -0.86}}}, "agreement_of_the_functionals": {"spread_of_the_binding_energy_at_mid-gap": "0.34 eV, or 5% of HSE06's binding energy", "all_give_the_reaction_with_the_elements_one_sign": true}, "bare_at_mid-gap_in_HSE06": [{"charge": "0", "net_spin_moment_mu_B": 0, "atoms": [{"atom": "Si123", "bonds_angstrom": {"O188": 1.624, "O171": 1.634, "O152": 1.648, "Si95": 2.384}, "bond_angles_degrees": [100.6, 104.1, 106.2, 113.3, 115.8, 117.1], "iao_charge": 1.47, "iao_charge_in_the_clean_stack": 1.83}, {"atom": "Si98", "bonds_angstrom": {"O208": 1.662, "Si95": 2.261, "Si90": 2.351, "Si84": 2.392}, "bond_angles_degrees": [98.7, 105.0, 108.1, 114.1, 114.6, 116.0], "iao_charge": 0.54, "iao_charge_in_the_clean_stack": 1.06}, {"atom": "Si84", "bonds_angstrom": {"Si92": 2.328, "Si76": 2.333, "Si79": 2.372, "Si98": 2.392}, "bond_angles_degrees": [93.3, 97.7, 104.0, 109.4, 112.6, 138.4], "iao_charge": -0.09, "iao_charge_in_the_clean_stack": 0.0}, {"atom": "Si95", "bonds_angstrom": {"Si98": 2.261, "Si103": 2.367, "Si123": 2.384, "Si85": 2.441}, "bond_angles_degrees": [94.0, 98.6, 110.3, 115.9, 118.3, 120.8], "iao_charge": -0.14, "iao_charge_in_the_clean_stack": -0.11}], "distances_across_the_defect_angstrom": {"Si123–Si98": 3.94}, "new_bonds_angstrom": {"Si84–Si98": 2.39, "Si95–Si123": 2.38}, "broken_bonds_angstrom": {"Si84–Si95": 3.77}, "largest_move_of_a_host_atom_angstrom": {"within 5 Å": 1.42, "beyond": 0.38}, "included_correction_for_periodic_images_eV": 0.0}], "passivated_in_HSE06": [{"charge": "+2", "net_spin_moment_mu_B": 0, "atoms": [{"atom": "H209", "bonds_angstrom": {"Si98": 1.456}, "iao_charge": -0.08}, {"atom": "O210", "bonds_angstrom": {"H211": 0.966, "Si123": 1.596}, "bond_angles_degrees": [118.9], "iao_charge": -0.85}, {"atom": "H211", "bonds_angstrom": {"O210": 0.966}, "iao_charge": 0.39}, {"atom": "Si123", "bonds_angstrom": {"O210": 1.596, "O188": 1.612, "O152": 1.623, "O171": 1.632}, "bond_angles_degrees": [104.9, 107.0, 108.6, 109.2, 111.7, 115.5], "iao_charge": 1.8, "iao_charge_in_the_clean_stack": 1.83}, {"atom": "Si98", "bonds_angstrom": {"H209": 1.456, "O208": 1.602, "O108": 1.85, "Si95": 2.492}, "bond_angles_degrees": [97.0, 100.6, 103.3, 111.4, 114.0, 129.6], "iao_charge": 1.03, "iao_charge_in_the_clean_stack": 1.06}, {"atom": "Si90", "bonds_angstrom": {"O108": 1.782, "O107": 1.814, "Si82": 2.317, "Si81": 2.338}, "bond_angles_degrees": [80.9, 105.6, 109.2, 113.9, 118.9, 122.0], "iao_charge": 0.82, "iao_charge_in_the_clean_stack": 0.47}], "distances_across_the_defect_angstrom": {"Si123–Si98": 4.11}, "new_bonds_angstrom": {"Si90–O107": 1.81, "Si98–O108": 1.85, "Si98–H209": 1.46, "Si123–O210": 1.6, "O210–H211": 0.97}, "broken_bonds_angstrom": {"Si90–Si98": 3.11}, "largest_move_of_a_host_atom_angstrom": {"within 5 Å": 0.95, "beyond": 0.23}, "included_correction_for_periodic_images_eV": 0.24}, {"charge": "0", "net_spin_moment_mu_B": 0, "atoms": [{"atom": "H209", "bonds_angstrom": {"Si98": 1.467}, "iao_charge": -0.1}, {"atom": "O210", "bonds_angstrom": {"H211": 0.968, "Si123": 1.603}, "bond_angles_degrees": [117.7], "iao_charge": -0.87}, {"atom": "H211", "bonds_angstrom": {"O210": 0.968}, "iao_charge": 0.39}, {"atom": "Si123", "bonds_angstrom": {"O210": 1.603, "O188": 1.62, "O152": 1.622, "O171": 1.624}, "bond_angles_degrees": [103.9, 108.6, 108.7, 110.2, 111.6, 113.7], "iao_charge": 1.8, "iao_charge_in_the_clean_stack": 1.83}, {"atom": "Si98", "bonds_angstrom": {"H209": 1.467, "O208": 1.653, "Si95": 2.278, "Si90": 2.295}, "bond_angles_degrees": [104.5, 104.9, 106.9, 111.4, 112.9, 115.4], "iao_charge": 0.67, "iao_charge_in_the_clean_stack": 1.06}], "distances_across_the_defect_angstrom": {"Si123–Si98": 4.05}, "new_bonds_angstrom": {"Si98–H209": 1.47, "Si123–O210": 1.6, "O210–H211": 0.97}, "largest_move_of_a_host_atom_angstrom": {"within 5 Å": 0.87, "beyond": 0.2}, "included_correction_for_periodic_images_eV": 0.0, "near_atoms_angstrom": {"Si123": [0.39, -0.06, 0.07], "O188": [-1.09, 0.14, 0.69], "O171": [0.33, -1.21, -1.07], "O152": [0.96, 1.32, -0.56], "O210": [1.29, -0.45, 1.34], "H209": [-1.87, 0.68, -1.31], "H211": [2.08, -0.99, 1.19], "Si127": [-1.85, -0.86, 1.72], "H109": [3.18, 0.79, -1.23], "O158": [-1.25, -0.66, 3.21], "O193": [0.42, 1.42, 3.26], "Si98": [-2.39, 1.36, -2.5], "O173": [2.88, -2.38, 1.11], "O169": [0.58, -3.54, 2.02], "Si132": [-0.29, 0.26, 4.13], "Si95": [-0.78, 2.46, -3.67], "Si122": [2.12, -3.25, 2.29], "O208": [-3.58, 2.39, -1.99], "O108": [-4.2, -0.65, -2.17], "O149": [2.27, -2.45, 3.67], "Si138": [4.48, -2.16, 0.81], "Si90": [-3.51, -0.27, -3.67], "O177": [4.91, -0.76, 1.47]}}], "hydrogen's_vibrations_in_r²SCAN": {"charge": "0", "stretches_with_only_that_bond's_atoms_moving_per_cm": [{"bond": "Si98–H209", "length_angstrom": 1.468, "with_H": {"harmonic": 2331, "anharmonic_fundamental": 2276}, "with_D": {"harmonic": 1677, "anharmonic_fundamental": 1649}}, {"bond": "O210–H211", "length_angstrom": 0.97, "with_H": {"harmonic": 3568, "anharmonic_fundamental": 3322}, "with_D": {"harmonic": 2597, "anharmonic_fundamental": 2467}}]}, "higher_forms_with_the_passivant": {"charge 0": {"r²SCAN": [{"eV_higher": 0.1, "net_spin_moment_mu_B": 0, "new_bonds_angstrom": {"Si98–H209": 1.47, "Si123–O210": 1.62, "O210–H211": 0.97}}, {"eV_higher": 0.21, "net_spin_moment_mu_B": 0, "new_bonds_angstrom": {"Si98–O210": 1.63, "Si123–H209": 1.45, "O210–H211": 0.96}}]}}, "charges_tried_and_not_held_with_the_passivant": {"r²SCAN": {"+1": "a hole lay in the stack's own filled states, wholly or in part"}}, "binding_energy_in_a_second_code_eV": {"about": "r²SCAN single points on the same structures, against a free H atom and a free OH radical, with both cells in charge 0 and no correction for their images.", "VASP 6.6.1": 6.73, "our DFT code": 6.74}, "run_times": ["r²SCAN relaxation in our DFT code, 18 runs (207 to 208 atoms): 37 to 412 s each on 16 vCPUs (AMD EPYC, AMD EPYC 9755, Intel Xeon).", "search of the defect's forms with the learned potential PET-MAD, 4 runs (207 to 210 atoms): 210 to 469 s each on 16 vCPUs (AMD EPYC, Intel Xeon).", "r²SCAN single point with a search for lower states in our DFT code, 5 runs (207 to 208 atoms): 67 to 263 s each on 16 vCPUs (AMD EPYC, Intel Xeon).", "r²SCAN rough single points on the proposed forms in our DFT code, 8 runs (207 to 210 atoms): 48 to 371 s each on 16 vCPUs (AMD EPYC, AMD EPYC 9755, Intel Xeon, Intel Xeon Platinum 8259CL, Intel Xeon Platinum 8488C).", "relaxations with a learned potential, and not DFT, 10 runs (207 to 210 atoms): 5 to 14 s each on one shared H100.", "HSE06 relaxation in our DFT code (208 atoms): 17 s on one H200.", "HSE06 single point with a search for lower states in our DFT code (208 atoms): 27 s on one H200.", "HSE06 relaxation in our DFT code, 6 runs (207 atoms): 261 to 1,580 s each on 16 vCPUs (Intel Xeon, Intel Xeon 6975P-C).", "HSE06 single point with a search for lower states in our DFT code, 3 runs (207 atoms): 754 to 1,811 s each on 16 vCPUs (Intel Xeon, Intel Xeon 6975P-C).", "r²SCAN relaxation in our DFT code, 11 runs (208 to 210 atoms): 10 to 16 s each on one H100.", "r²SCAN single point with a search for lower states in our DFT code, 2 runs (210 atoms): 10 to 11 s each on one H100.", "HSE06 relaxation in our DFT code, 2 runs (210 atoms): 14 to 15 s each on one H100.", "HSE06 single point with a search for lower states in our DFT code, 2 runs (210 atoms): 27 s each on one H100.", "HISS single point with a search for lower states in our DFT code, 3 runs (207 atoms): 884 to 2,282 s each on 16 vCPUs (Intel Xeon).", "HISS single point with a search for lower states in our DFT code (208 atoms): 50 s on one H200.", "TASK single point with a search for lower states in our DFT code, 4 runs (207 to 208 atoms): 72 to 285 s each on 16 vCPUs (AMD EPYC, Intel Xeon).", "HISS single point with a search for lower states in our DFT code, 2 runs (210 atoms): 42 s each on one H100.", "TASK single point with a search for lower states in our DFT code, 2 runs (210 atoms): 10 s each on one H100.", "r²SCAN displacements of hydrogen in our DFT code (210 atoms): 551 s on 16 vCPUs (AMD EPYC 9755)."]}